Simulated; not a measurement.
{"formula": "Mn2Ir9Zn", "space_group": "P4/mmm", "property": "Mössbauer parameters", "of": {"nucleus": "193Ir"}, "method": {"name": "r²SCAN", "program": "dft", "known_error": "These runs use the DFT code's usual PAW data, as the ground state did."}, "notes": ["The hyperfine field rests on the calculated magnetic order, leaves out its orbital and dipolar parts, which can be as large, and isn't given as a value. It has hardly been tested at this nucleus, and may be several times off.", "Spin–orbit coupling is left out, which can move the gradients at and beside Ir. In our tests it moved some heavy elements' by next to nothing, and Bi's in Bi₂Se₃ by over half.", "The gradients are those of the magnetic state, whose order, uneven filling of the orbitals or slight distortion can give a site a gradient or an asymmetry that the structure's symmetry forbids.", "A range runs over a site's atoms, which the magnetic state makes differ.", "The remaining notes are on the crystal's structure and ground state.", "r²SCAN can give a metal moments that are too large, or that the real one lacks, and can choose the wrong order."], "caution": "Some of these results are doubtful; see the notes after them.", "structure": {"cell": {"a": 3.829, "c": 11.428}, "sites": [["Mn", "2g", 0, 0, 0.3315], ["Ir", "1c", 0.5, 0.5, 0], ["Ir", "2e", 0, 0.5, 0.5], ["Ir", "2h", 0.5, 0.5, 0.3346], ["Ir", "4i", 0, 0.5, 0.1695], ["Zn", "1a", 0, 0, 0]], "relaxed_in": "r²SCAN", "starting_structure": "a calculated one from the Alexandria database"}, "values": {"sites": {"Ir1": {"isomer_shift_mm_per_s": -0.03, "quadrupole_splitting_mm_per_s": -1.22, "Vzz_1e21_V_per_m2": -7.9, "asymmetry": 0.04, "Vzz_axis": "along c", "contact_hyperfine_field_T": null}, "Ir2": {"isomer_shift_mm_per_s": 0.43, "quadrupole_splitting_mm_per_s": {"from": -0.99, "to": -0.37}, "Vzz_1e21_V_per_m2": {"from": -6.3, "to": -2.37}, "asymmetry": {"from": 0.06, "to": 0.32}, "Vzz_axis": "at right angles to c", "contact_hyperfine_field_T": null}, "Ir3": {"isomer_shift_mm_per_s": 0.5, "quadrupole_splitting_mm_per_s": -0.47, "Vzz_1e21_V_per_m2": -3.03, "asymmetry": 0.25, "Vzz_axis": "along c", "contact_hyperfine_field_T": null}, "Ir4": {"isomer_shift_mm_per_s": {"from": 0.23, "to": 0.25}, "quadrupole_splitting_mm_per_s": -1.1, "Vzz_1e21_V_per_m2": -7.09, "asymmetry": {"from": 0.02, "to": 0.2}, "Vzz_axis": "at right angles to c", "contact_hyperfine_field_T": null}}, "mean_isomer_shift_mm_per_s": 0.31}, "ground_state": {"method": "r²SCAN", "program": "dft", "energy_above_hull_meV_per_atom": 78, "magnetic_order": "antiferromagnetic"}, "notes_on_the_results": {"notes": ["The parameters are for atoms at rest. Velocities are for the γ ray of 73 keV. The splitting has the sign of eQVzz, for the ground level's tabulated quadrupole moment Q of +751 mb (Stone, IAEA, INDC(NDS)-0833, 2021). A site's number counts its element's sites in the structure's order.", "At Ir1 the calculation gives a contact hyperfine field of zero.", "At Ir2 the calculation gives a contact hyperfine field of size 0.0 to 45.6 T.", "At Ir3, a coarser mesh of k-points changes the quadrupole splitting by 0.07 mm/s.", "At Ir3 the calculation gives a contact hyperfine field of zero.", "At Ir4 the calculation gives a contact hyperfine field of size 0.0 to 32.1 T.", "By Löwdin's projections in the DFT code, Ir1's d orbitals hold 8.06 electrons, and dxy + dx²−y² − (dxz + dyz)/2 − dz² is +0.15, with z along the axis of Vzz; Ir2's d orbitals hold 7.95 electrons, and dxy + dx²−y² − (dxz + dyz)/2 − dz² is +0.11, with z along the axis of Vzz; Ir4's d orbitals hold 8.00 electrons, and dxy + dx²−y² − (dxz + dyz)/2 − dz² is +0.12, with z along the axis of Vzz. These counts move charge from anions to cations, so they compare only between sites with like neighbours, and to about 0.03 electron. A positive imbalance makes Vzz more positive, but uneven p orbitals, which aren't counted, often outweigh it.", "The isomer shift is against Ir metal, from the density at the nucleus by a straight line that is fitted to the measured shifts of 7 sites. So few sites make the known error itself unsure, and five of them are complex ions, which we calculated in salts of our own choice.", "The remaining notes are on the crystal's structure and ground state.", "In its magnetic order, a distortion strains the crystal by up to 0.3%, which is averaged out in the structure that is given."]}, "run_times": {"this_property": ["r²SCAN single point with electric field gradients (24 atoms, 528 k-points, spin-polarised): 2.6 min on 16 vCPUs (Intel Xeon).", "r²SCAN single point with electric field gradients on a coarser k-mesh as a check (24 atoms, 270 k-points, spin-polarised): 94 s on 16 vCPUs (Intel Xeon).", "r²SCAN single point (24 atoms, 300 k-points, spin-polarised): 60 s on 16 vCPUs (AMD EPYC).", "Together these used 83 vCPU-minutes."]}}